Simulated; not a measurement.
{"formula": "La2NiRh2Si3", "space_group": "Amm2", "property": "band gap", "method": {"name": "HSE06, without phonons or spin–orbit coupling", "program": "dft", "known_error": "In our tests HSE06 closed several narrow gaps, of up to 0.3 eV, and an optical one of 0.75 eV. A zero can also be false where the real crystal has a lower symmetry."}, "values": {"band_gap_eV": 0.0}, "structure": {"cell": {"a": 4.111, "b": 4.188, "c": 17.162}, "sites": [["La", "2a", 0, 0, 0], ["La", "2b", 0.5, 0, 0.2008], ["Ni", "2a", 0, 0, 0.6376], ["Rh", "2a", 0, 0, 0.3497], ["Rh", "2b", 0.5, 0, 0.8509], ["Si", "2a", 0, 0, 0.7758], ["Si", "2b", 0.5, 0, 0.4217], ["Si", "2b", 0.5, 0, 0.5678]], "relaxed_in": "r²SCAN", "starting_structure": "a guess, made by putting other elements into another crystal's structure, and relaxing or resizing it with learned potentials"}, "ground_state": {"method": "r²SCAN", "program": "dft", "energy_above_hull_meV_per_atom": 3, "band_gap_eV": 0.0, "magnetic_order": "none"}, "run_times": {"this_property": ["HSE06 single point with band energies (8 atoms, 100 k-points, bands at 10 k-points): 2.7 min on 16 vCPUs (AMD EPYC)."]}}